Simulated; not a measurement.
{"formula": "Ta4Ir5Sb5", "space_group": "I-4", "property": "lattice thermal conductivity", "of": {"temperature_K": 600}, "method": {"name": "the phonons' Boltzmann equation with three-phonon, four-phonon and isotope scattering, and wave-like tunnelling between branches, on forces from r²SCAN", "program": "The DFT code, phono3py 4.13 and FourPhonon 1.3, with our own scripts for the force constants", "known_error": "In our test of r²SCAN near 300 K on 44 crystals that are bonded in three dimensions, it lay typically 13% above single crystals' measured values and 50% above polycrystals', and one in ten was off by a factor of 2."}, "notes": ["The crystal is taken as perfectly ordered, and any mixing of its elements on one kind of site, as in a solid solution, would usually lower the conductivity, and greatly if their masses differ widely.", "The conductivity is a mean over directions, for the perfect lattice as it is at 0 K, whether or not that survives to this temperature.", "The force constants were fitted to the forces in 100 randomly displaced supercells, with Born charges found by perturbation theory with r²SCAN.", "The strongest bonds set the cubic forces' share, which says little of a loosely held atom.", "The carriers' medians are weighted by the heat that each mode carries, and that of the free path needn't be the product of the other two. These medians follow whichever modes still carry the heat, so more scattering can raise them.", "Branches are counted from the lowest at each wavevector.", "The phonons' mesh has 450 wavevectors, and a listed mode's share of the heat is that of all its equivalent wavevectors together. The modes nearest Γ also stand for the longer waves that the mesh misses, so their shares, and those of the lowest frequencies, depend on the mesh.", "Tunnelling between branches is in the conductivity, and is left out of the shares of the heat and of the medians.", "An element's sites are numbered in the order in which the structure lists them.", "Wavevectors q are in the reciprocal axes of the conventional cell.", "The values leave out spin–orbit coupling."], "caution": "The crystal's structure or ground state is in some doubt; see the notes after the results.", "values": {"conductivity_W_per_m_K": 6.1, "conductivity_by_axis_W_per_m_K": {"a": 6.0, "b": 6.0, "c": 6.3}, "isotopically_pure_conductivity_W_per_m_K": 6.1, "conductivity_in_100_nm_grains_W_per_m_K": 3.8, "conductivity_by_axis_within_one_100_nm_grain_W_per_m_K": {"a": 3.7, "b": 3.7, "c": 4.0}, "frequency_below_which_heat_is_carried_in_100_nm_grains_cm-1": {"50%": 63, "90%": 133}, "percent_of_heat_by_the_lowest_three_branches_in_100_nm_grains": 63, "lattice_thermal_diffusivity_mm2_per_s": 3.2, "isochoric_heat_capacity_MJ_per_m3_K": 1.94, "heat_carriers": {"median_free_path_nm": 50, "median_speed_km_per_s": 2.3, "median_lifetime_ps": 19, "percent_of_heat_capacity_that_carries_half_the_heat": 1.2}, "frequency_below_which_heat_is_carried_cm-1": {"50%": 49, "90%": 110}, "percent_of_heat_by_frequency_cm-1": {"0 to 20": 11, "20 to 40": 27, "40 to 60": 25, "60 to 80": 15, "80 to 100": 10, "100 to 120": 6, "120 to 140": 2, "140 to 160": 3, "over 160": 3}, "percent_of_heat_by_branch": {"1": 28, "2": 22, "3": 26, "4": 3, "5": 4, "6": 3, "7 to 42": 15}, "modes_that_carry_the_most_heat": [{"branch": 3, "at": "q = (1/5, 0, 0)", "equivalent_wavevectors": 4, "frequency_cm-1": 30, "speed_km_per_s": 4.4, "lifetime_ps": 59, "percent_of_heat": 4.6}, {"branch": 3, "at": "q = (1/5, 0, 1/9)", "equivalent_wavevectors": 8, "frequency_cm-1": 41, "speed_km_per_s": 4.4, "lifetime_ps": 29, "percent_of_heat": 3.7}, {"branch": 1, "at": "q = (1/5, 0, 1/9)", "equivalent_wavevectors": 8, "frequency_cm-1": 19, "speed_km_per_s": 2.1, "lifetime_ps": 100, "percent_of_heat": 3.2}, {"branch": 1, "at": "q = (1/5, 0, 0)", "equivalent_wavevectors": 4, "frequency_cm-1": 16, "speed_km_per_s": 2.4, "lifetime_ps": 120, "percent_of_heat": 2.9}, {"branch": 3, "at": "q = (0, 0, 1/9)", "equivalent_wavevectors": 2, "frequency_cm-1": 26, "speed_km_per_s": 4.4, "lifetime_ps": 86, "percent_of_heat": 2.7}, {"branch": 2, "at": "q = (1/5, 0, 1/9)", "equivalent_wavevectors": 8, "frequency_cm-1": 22, "speed_km_per_s": 2.5, "lifetime_ps": 59, "percent_of_heat": 2.4}, {"branch": 2, "at": "q = (1/5, 0, 0)", "equivalent_wavevectors": 4, "frequency_cm-1": 17, "speed_km_per_s": 2.5, "lifetime_ps": 91, "percent_of_heat": 2.3}, {"branch": 3, "at": "q = (1/5, 1/5, 1/9)", "equivalent_wavevectors": 8, "frequency_cm-1": 51, "speed_km_per_s": 4.3, "lifetime_ps": 20, "percent_of_heat": 2.2}], "heat_capacity_weighted_anharmonic_linewidth_percent_of_frequency": 0.66, "cubic_forces_at_classical_thermal_displacements_percent_of_harmonic": 17, "four_phonon_percent_of_heat_carrying_phonons_scattering": 5, "tunnelling_percent_of_conductivity": 3}, "structure": {"cell": {"a": 9.732, "c": 6.221}, "sites": [["Ta", "8g", 0.0974, 0.1983, 0.2538], ["Ir", "2a", 0, 0, 0], ["Ir", "8g", 0.1089, 0.715, 0.4758], ["Sb", "2c", 0, 0.5, 0.25], ["Sb", "8g", 0.089, 0.2185, 0.7572]], "relaxed_in": "r²SCAN", "starting_structure": "a calculated one from the Open Quantum Materials Database"}, "ground_state": {"method": "r²SCAN", "program": "dft", "energy_above_hull_meV_per_atom": 0, "magnetic_order": "none"}, "notes_on_the_results": {"notes": ["The conductivity would be 5% higher without four-phonon scattering, and unchanged in the relaxation-time approximation.", "Our own correction for the longest sound waves, which phono3py's mesh samples poorly, gives 13% of the conductivity.", "The grains' walls are taken to scatter every phonon. The conductivity in grains includes 0.17 W/(m K) of tunnelling, which was calculated again with the walls' scattering added to the modes' widths. The values by axis within one grain include tunnelling.", "By the fitted force constants, the lowest optical mode at Γ is 90 cm⁻¹, moving the atoms mostly perpendicular to c, with 48% of its kinetic energy on Ir (48% on Ir2), 37% on Sb (26% on Sb2 and 11% on Sb1) and 14% on Ta; and the lowest mode of the waves that double the cell, at q = (1/2, 1/2, 0), is 48 cm⁻¹, moving the atoms mostly perpendicular to c, with 43% of its kinetic energy on Ir (26% on Ir2 and 16% on Ir1), 32% on Ta and 25% on Sb (24% on Sb2). A mode can be low because its atoms are heavy, so these shares needn't show which atom is held most loosely.", "A separate calculation of its harmonic spectrum, by frozen waves, found no imaginary mode at its own wavevectors.", "The remaining notes are on the crystal's structure and ground state.", "Without spin–orbit coupling, a narrow gap in r²SCAN of a compound of Sb, Te, Hg or Tl can be too wide as well as too narrow."]}, "run_times": {"this_property": ["Drawing of randomly displaced supercells: 2 s on 4 vCPUs (AMD EPYC).", "r²SCAN single point, 102 runs: from 6 s (42 atoms, 2×2×2 k-mesh) to 83 s (70 atoms, 9 k-points) on 16 vCPUs, summing to 44 min.", "r²SCAN single point, 2 runs (42 atoms, 6 k-points): 35 to 37 s each on 4 vCPUs (Intel Xeon).", "r²SCAN DFPT permittivity and Born charges with their ground state (14 atoms, 48 k-points, further k-points of its own for the field's response): 19 s on 16 vCPUs (AMD EPYC).", "phono3py and FourPhonon, phonon Boltzmann transport with three-phonon scattering and randomly sampled four-phonon processes, after a fit of force constants to given forces (14 atoms, 450 three-phonon q-points): 3.5 min on 16 vCPUs (AMD EPYC).", "Together these used 13 vCPU-hours."]}}